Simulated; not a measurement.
{"formula": "FeIr2Ge4", "space_group": "C2/m", "property": "plasma frequency and Fermi velocity", "method": {"name": "r²SCAN", "program": "The DFT code and BoltzTraP2 26.3.1", "known_error": "In our tests on 28 metals, its plasma frequencies missed the measured ones by 13% in the median and were mostly too high, most of all in the magnets Fe and FeSn, at 1.7 and 2.6 times the measured."}, "notes": ["BoltzTraP2 interpolated the bands from 675 irreducible k-points. The sums over the Fermi surface are at 300 K, without spin–orbit coupling. The plasma frequency is Drude's, unscreened. All electrons are taken to have one mean free path λ, which isn't calculated. Correlations that make electrons heavier are left out.", "These are the figures of the magnetic order that is given, and can change much with that order.", "The remaining notes are on the crystal's structure and ground state.", "r²SCAN puts the magnetic metals Cr, Fe and Co too low in energy beside many of their compounds, so one that has been made can seem unstable, most of all where that element is among its competing phases.", "r²SCAN can give a metal moments that are too large, or that the real one lacks, and can choose the wrong order."], "caution": "The crystal's structure or ground state is in some doubt; see the notes after the results.", "values": {"plasma_frequency_eV": 3.27, "rms_fermi_velocity_1e5_m_per_s": 4.67, "resistivity_times_mean_free_path_1e-16_ohm_m2": 23.1, "lowest_plasma_frequency_eV": 1.86, "highest_plasma_frequency_eV": 4.49, "resistivity_times_mean_free_path_along_best_axis_1e-16_ohm_m2": 12.5, "resistivity_times_mean_free_path_along_worst_axis_1e-16_ohm_m2": 57.3}, "structure": {"cell": {"a": 11.752, "b": 3.648, "c": 6.171, "beta": 116.18}, "sites": [["Fe", "2a", 0, 0, 0], ["Ir", "4i", 0.2482, 0, 0.2989], ["Ge", "4i", 0.1569, 0, 0.8386], ["Ge", "4i", 0.4089, 0, 0.7098]], "relaxed_in": "r²SCAN", "starting_structure": "a calculated one from the Alexandria database"}, "ground_state": {"method": "r²SCAN", "program": "dft", "energy_above_hull_meV_per_atom": 110, "magnetic_order": "antiferromagnetic"}, "notes_on_the_results": {"notes": ["The plasma frequency is 4.49 eV along b, 2.89 at 13° from the normal to the ab plane and 1.86 at 13° from a, with a root mean square of 3.27. On their own k-mesh, these sums have 0.32 states per eV and atom at the Fermi level.", "The resistivity times λ is 12.5 × 10⁻¹⁶ Ω m² along b, 31.2 at 11° from c and 57.3 at 11° from the normal to the bc plane, with a harmonic mean of 23.1.", "The remaining notes are on the crystal's structure and ground state.", "The crystal's relaxation moved far from the starting structure."]}, "run_times": {"this_property": ["r²SCAN single point with band energies, 6 runs (14 atoms, 392 k-points, spin-polarised): from 27 s (bands at 95 k-points) to 51 s (bands at 338 k-points) on 16 vCPUs (AMD EPYC), summing to 3.4 min.", "BoltzTraP2, band interpolation and Boltzmann transport, 3 runs (14 atoms, 16 bands): from 10 s (252 irreducible k-points) to 11 s (675 irreducible k-points) on 4 vCPUs (Intel Xeon), summing to 32 s.", "Together these used 56 vCPU-minutes."]}}